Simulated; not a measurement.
{"formula": "Ba3BiRh2O9", "space_group": "P-3m1", "property": "electric field gradients and quadrupole couplings", "method": {"name": "r²SCAN", "program": "dft", "known_error": "In our tests on 74 crystals, none a known magnet or with a U, 83 quadrupole couplings lay typically 10% from the measured ones, but small ones can be far off, and in four salts with nearly degenerate d orbitals Fe's Mössbauer splittings were mostly 1.6 to 3 times too large."}, "notes": ["The gradients are for atoms at rest. Vzz is the tensor's principal value of largest size. A coupling is the size of eQVzz/h, for the isotope's tabulated quadrupole moment Q (Stone, IAEA, INDC(NDS)-0833, 2021, and for Bi arXiv:2503.19488). A site's number counts its element's sites in the structure's order. The gradients are calculated with harder PAW data than usual, which can change the gradients at elements other than Bi by about a tenth.", "Spin–orbit coupling is left out, which can move the gradients at and beside Bi. In our tests it moved some heavy elements' by next to nothing, and Bi's in Bi₂Se₃ by over half.", "The gradients are those of the magnetic state, whose order, uneven filling of the orbitals or slight distortion can give a site a gradient or an asymmetry that the structure's symmetry forbids. Where it makes a site's atoms differ, the largest is given. An NQR line leaves out the hyperfine field of that order, which would split it.", "The remaining notes are on the crystal's structure and ground state.", "Without a U, r²SCAN can turn an insulating oxide or halide with moments into a metal.", "The magnetic orders were compared without spin–orbit coupling, which is strong on Rh, and can change which is lowest.", "r²SCAN can give a metal moments that are too large, or that the real one lacks, and can choose the wrong order."], "caution": "Some of these results are doubtful; see the notes after them.", "structure": {"cell": {"a": 5.854, "c": 7.206}, "sites": [["Ba", "1a", 0, 0, 0], ["Ba", "2d", "1/3", "2/3", 0.3252], ["Bi", "1b", 0, 0, 0.5], ["Rh", "2d", "1/3", "2/3", 0.8467], ["O", "3e", 0.5, 0, 0], ["O", "6i", 0.1779, 0.8221, 0.6835]], "relaxed_in": "r²SCAN", "starting_structure": "a calculated one from the Alexandria database"}, "values": {"sites": {"Ba1": {"Vzz_1e21_V_per_m2": -0.19, "asymmetry": 0.0, "isotope": "137Ba", "quadrupole_coupling_size_MHz": 1.1, "highest_NQR_line_MHz": 0.549}, "Ba2": {"Vzz_1e21_V_per_m2": 0.69, "asymmetry": 0.0, "isotope": "137Ba", "quadrupole_coupling_size_MHz": 3.94, "highest_NQR_line_MHz": 1.97}, "Bi": {"Vzz_1e21_V_per_m2": -1.36, "asymmetry": 0.0, "Vzz_axis": "along c", "isotope": "209Bi", "quadrupole_coupling_size_MHz": 13.8, "highest_NQR_line_MHz": 2.31}, "Rh": {"Vzz_1e21_V_per_m2": -0.31, "asymmetry": 0.0}, "O1": {"Vzz_1e21_V_per_m2": 11.0, "asymmetry": 0.02, "isotope": "17O", "quadrupole_coupling_size_MHz": 6.78, "highest_NQR_line_MHz": 2.03}, "O2": {"Vzz_1e21_V_per_m2": 13.0, "asymmetry": 0.01, "isotope": "17O", "quadrupole_coupling_size_MHz": 8.03, "highest_NQR_line_MHz": 2.41}}}, "ground_state": {"method": "r²SCAN", "program": "dft", "energy_above_hull_meV_per_atom": 48, "magnetic_order": "ferromagnetic"}, "notes_on_the_results": {"notes": ["By Löwdin's projections, Bi's p orbital along the axis of Vzz holds 0.53 electrons, and the two across it 0.53 each on average. These counts move charge from anions to cations, so they compare only between sites with like neighbours, and to about 0.03 electron. In our tests an imbalance of under 0.2 electron followed the gradient poorly.", "At Ba1, Ba2, Rh, O1 and O2, a coarser mesh of k-points may change the gradient by up to a quarter, or by 0.04 × 10²¹ V/m² where it is small.", "The remaining notes are on the crystal's structure and ground state.", "The Rh ions lie on a symmetry axis and, by a rough count from the net moment, may have their d level partly filled, and no run started from a Jahn–Teller distortion that alternates from ion to ion. So r²SCAN could have missed a gap that needs such a distortion, or an order of the orbitals or charges."]}, "run_times": {"this_property": ["r²SCAN single point with electric field gradients, 2 runs (15 atoms, spin-polarised, 800 eV cutoff): 58 s (525 k-points) and 75 s (972 k-points) on 16 vCPUs (AMD EPYC).", "r²SCAN single point (15 atoms, 576 k-points, spin-polarised): 32 s on 16 vCPUs (AMD EPYC).", "Together these used 44 vCPU-minutes."]}}